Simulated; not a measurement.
{"formula": "CaNi2Sn", "space_group": "Pmma", "property": "orbital make-up of the electronic states", "method": {"name": "r²SCAN, with Löwdin's projections of the states", "program": "our DFT code", "known_error": "In our tests on 61 crystals, our DFT code and VASP agreed within 0.05 eV on a centre and 1 point on a share nine times in ten, but another choice of orbitals often changes a share by 10 to 60% of itself, and typically moves a centre by 0.1 eV, or by 0.3 for an early metal's d and 0.7 for a metal's p."}, "notes": ["Our DFT code projects the states on free atoms' orbitals, made orthogonal by Löwdin's method, and our own script averages over energy, so counts and shares are approximate.", "A shell's centre is the mean energy of the middle 80% of its filled states, over all its element's atoms, and its marks are the means around their 10% and 90% points. Its count includes its share of the bonds, so a formally empty shell has one too.", "Energies are from the Fermi level, and states are counted down to −12 eV, or −17 for Sn 5s and Sn 5p. A shell may have gaps between its marks, so its centre is a mean and needn't be a level. Weight in a distant band can pull a mark far out, and the centre too.", "Densities of states are of both spins, and are converged to about 5%, except beside narrow peaks and in dips. Those at the Fermi level are averaged over about 0.1 eV, so beside a steep edge they take in its tail.", "The rest of the states lies in shells that aren't named, such as most elements' outer s, or in no orbital, as between the atoms. Most metals' empty p shells aren't projected on, so their neighbours' counts and shares take in part of that weight.", "The empty d shell of Ca is projected on for the shares, and not for the counts.", "The d shell of Ca is wide enough to take in part of the neighbours' states, so its weight at the Fermi level can be too high.", "These states are calculated without spin–orbit coupling, which would split Sn 5p."], "structure": {"cell": {"a": 5.137, "b": 4.033, "c": 7.021}, "sites": [["Ca", "2e", 0.25, 0, 0.2901], ["Ni", "2b", 0, 0.5, 0], ["Ni", "2e", 0.25, 0, 0.8983], ["Sn", "2f", 0.25, 0.5, 0.6749]], "relaxed_in": "r²SCAN", "starting_structure": "a calculated one from the Alexandria database"}, "values": {"filled_shells": {"Ni 3d": {"electrons_per_atom": 9.0, "centre_eV": -1.71, "lower_mark_eV": -3.0, "upper_mark_eV": -0.6}, "Sn 5s": {"electrons_per_atom": 1.6, "centre_eV": -7.7, "lower_mark_eV": -9.2, "upper_mark_eV": -3.1}, "Sn 5p": {"electrons_per_atom": 3.3, "centre_eV": -2.89, "lower_mark_eV": -5.2, "upper_mark_eV": -0.7}}, "states_at_the_fermi_level_per_eV_per_atom": 0.78, "mean_states_per_eV_per_atom_in_ranges_from_the_fermi_level": {"−1.5 to 0 eV": 1.49, "−0.3 to 0 eV": 0.75, "0 to 0.3 eV": 0.65, "0 to 1.5 eV": 0.53}, "shares_at_the_fermi_level_percent": {"Ni 3d": 60, "Sn 5p": 17, "Ca 3d": 8, "Sn 5s": 2, "the rest": 12}, "states_at_the_fermi_level_per_eV_per_atom_of_its_element": {"Ca 3d": 0.26, "Ni 3d": 0.93, "Sn 5s": 0.061, "Sn 5p": 0.54}}, "ground_state": {"method": "r²SCAN", "program": "our DFT code", "energy_above_hull_meV_per_atom": 44, "magnetic_order": "none", "kind_of_order_is_decided_in_this_method": false}, "notes_on_the_results": {"notes": ["Within 1.5 eV of the Fermi level the density of states, per eV and atom and averaged over about 0.1 eV, is highest (2.89) at −0.90 eV. It stays above half of that from −1.28 to −0.63 eV. Within 1.5 eV of the Fermi level it is lowest (0.40) at the upper end of that range."]}, "run_times": {"this_property": ["Our DFT code, r²SCAN single point with density of states, 2 runs (8 atoms, 315 k-points, 2,080-point k-mesh for the density of states): 13 to 43 s each on 16 vCPUs.", "Of these, the runs added for the analysis of the shells (methods run: r²SCAN) used 11 vCPU-minutes.", "Of these, the runs added for the analysis of the Fermi level (methods run: r²SCAN) used 3.5 vCPU-minutes.", "A calculation may also rest on runs that weren't added for it."]}}